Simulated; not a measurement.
{"formula": "Rb3Pm2SmO6", "space_group": "C2/m", "property": "band gap", "method": {"name": "HSE06, without phonons or spin–orbit coupling", "program": "our DFT code", "known_error": "In our tests on crystals other than halides to which it gave 4 to 6 eV, HSE06 missed 14 measured band gaps by 0.4 eV on average, nearly always too narrow, and 28 edges of absorption by as much, either way."}, "notes": ["Real 4f levels can lie within the gap, and absorb light below it.", "Coordinates of k are in the reciprocal axes of the conventional cell.", "The remaining notes are on the crystal's structure and ground state.", "Pm and Sm are calculated as trivalent, with their 4f electrons held in the core, so those moments and levels are left out. Their PAW files are pslibrary's, regenerated with an added f projector that was set by agreement with VASP.", "Sm's empty 4f level may really lie below the conduction band, and narrow the gap."], "values": {"band_gap_eV": 4.9, "gap_type": "indirect", "valence_top_at": "Γ", "conduction_bottom_at": "zone-boundary point k = (0, 1, 0)", "least_direct_gap_eV": 4.97, "least_direct_gap_at": "zone-boundary point k = (0.5, 0.5, −0.5)"}, "structure": {"cell": {"a": 6.239, "b": 10.807, "c": 6.87, "beta": 107.62}, "sites": [["Rb", "2a", 0, 0, 0], ["Rb", "4g", 0, 0.3336, 0], ["Pm", "4h", 0, 0.1667, 0.5], ["Sm", "2d", 0, 0.5, 0.5], ["O", "4i", 0.2289, 0, 0.6807], ["O", "8j", 0.2259, 0.3343, 0.6807]], "relaxed_in": "r²SCAN", "starting_structure": "a calculated one from the Alexandria database"}, "ground_state": {"method": "r²SCAN", "program": "our DFT code", "energy_above_hull_meV_per_atom": 0, "band_gap_eV": 3.91, "magnetic_order_without_4f_moments": "none"}, "run_times": {"this_property": ["Our DFT code, HSE06 single point with band energies (12 atoms, 3×3×3 k-mesh, bands at 7 k-points): 83 s on 16 vCPUs (Intel Xeon)."]}}